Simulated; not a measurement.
{"step": "W(CH3)5* → W(CH3)4* + CH3*", "face": "W(110)", "about": "Part of a network of reactions for the thermal atomic layer deposition of W on itself. The slab was cut from the crystal at rev-vdW-DF2's lattice (a = 3.172 Å), and is 6.7 Å thick, with its lowest 50% of atoms held. In rev-vdW-DF2's tests of this slab with Cl, CO and an adatom, a finer k-mesh than the energies' moved an energy of adsorption by up to 0.04 eV (2.1%), a wider cell (where the site was the same) by 0.010 eV (0.5%), and more held layers by 0.02 eV (0.8%), where the percentages are of those energies' mean size.", "method": "Plane-wave PAW DFT in our DFT code. rev-vdW-DF2 made the structures and vibrations, from starts that learned potentials proposed, and r²SCAN+rVV10, optB88-vdW and RPBE are single points on those structures. optB88-vdW is close kin to rev-vdW-DF2, so their agreement shows little, and RPBE has no dispersion, so it binds large fragments too weakly. A star marks what is adsorbed. Each fragment is alone in its cell on a clean face, where a film that grows is crowded and rough. Energies are electronic, with no zero-point energy unless they say so. The slab is W64, with its lowest 32 atoms held, in a cell of 1.14 nm² by 25 Å, with a dipole correction. Its k-mesh is 3×3 for structures and 3×3 for energies, which are extrapolated from a Gaussian smearing of 0.2 eV. Each energy had a search for lower electronic states. rev-vdW-DF2's also tested for a magnet, and the other methods have spin only where it found one. Wavenumbers are with the slab held still, so by the reduced mass the stretch of a bond to one of its atoms is too low, by up to about half where that atom is much the lighter. Reactants and products are each at their lowest found, and apart, from runs that aren't among those timed here. Atoms count as bonded within 1.22 times the sum of their covalent radii plus 0.1 Å, and hollows of different stacking aren't told apart.", "search": "The learned potential PET-MAD began 18 scans and 40 guesses with the bonds half made, and refined the lowest, which it also tried at 24 other places. Another learned potential climbed from 32 copies of the lowest tops. DFT tried 3 of the lowest paths, and a lower one may exist. Moves between sites and conformers are taken to be faster than the step. One calculator jumped between all these structures, which is the likely cause of any warning on its trajectory's energy.", "known_errors": ["Against 15 barriers of small molecules on Ru, Rh, Ir and NiAl, derived from measurements (three are those of functionals that match molecular beams, one of them RPBE), the mean absolute error was 0.41 eV (46% of the mean size) in rev-vdW-DF2, 0.50 (55%) in r²SCAN+rVV10, 0.35 (39%) in optB88-vdW and 0.16 (18%) in RPBE. On average rev-vdW-DF2 put the 7 from the gas 0.56 eV (77%) too low, the 5 splittings on the surface 0.29 eV (31%) too low and the 3 recombinations 0.28 eV (22%) too high. In rev-vdW-DF2, 29 differences between them of over 0.2 eV (0.87 on average) were 58% off, and 86% had the right sign. So rev-vdW-DF2 missed our pass mark (0.2 eV and 25%, with differences under 50% off and 85% right in sign). RPBE met it. Trends between faces are barely tested. No measured case had a halogen, a precursor or a large ligand, or was on Mo or a silicide.", "In all 26 whole reactions that were checked against tabulated enthalpies (of metal halides, carbonyls and RuO₄), all four methods put the way from the gaseous precursor to the film too far uphill, by a mean 1.6 to 1.9 eV a molecule (47% to 57% of the mean size). Their spread doesn't show this error, and how it's shared among the steps is unknown.", "A random 162 steps were searched again on PET-MAD alone, about three times as hard and from another seed. In rev-vdW-DF2 its top was over 0.1 eV lower (about 14% of a typical barrier) in 24, and that much higher in 11. Only 10 of the lower ones were converged saddles that lead to the products, and those were at most 0.5 eV lower.", "As a test of the program alone, VASP made r²SCAN+rVV10 single points on the same structures for 1099 steps of smaller fragments without spin. Its barriers differed from our DFT code's by a mean 0.004 eV (0.6% of their mean size), and by at most 0.03."], "outcome": "On the lowest proposed path DFT found no saddle, and its start relaxed straight to the products. The top is no stationary point: DFT relaxed it with its reacting coordinates held where PET-MAD's path was highest, and with springs on any other bond within the adsorbate that was about to part.", "top_above_the_reactants_eV": {"rev-vdW-DF2": 0.07, "r²SCAN+rVV10": 0.05, "optB88-vdW": 0.04, "RPBE": 0.0, "range": "0.07 eV, of values near zero (0.03 eV without RPBE)"}, "reaction_energy_eV": {"rev-vdW-DF2": -0.69, "r²SCAN+rVV10": -0.83, "optB88-vdW": -0.68, "RPBE": -0.68, "range": "0.15 eV, 21% of their mean size (0.15 eV without RPBE)", "signs": "agree"}, "rates": {"about": "By transition-state theory, at kT/h over the highest in free energy of the top and the two sides, with no tunnelling, diffusion or count of equivalent paths. Where two fragments meet, a constant is per site, and is to be multiplied by both coverages. The adsorbate's atoms vibrate harmonically on a rigid slab, with imaginary modes and those under 50 cm⁻¹ raised to that, which understates the entropy of what is loosely bound.", "°C": [200, 300, 400], "forward": {"rev-vdW-DF2_zero_point_change_to_the_top_eV": -0.04, "rev-vdW-DF2_prefactor_over_the_top_at_300_°C_per_s": "5.8e+12", "log10_rate_constant_per_s": {"rev-vdW-DF2": [12.4, 12.5, 12.6], "r²SCAN+rVV10": [12.6, 12.6, 12.7], "optB88-vdW": [12.6, 12.7, 12.7], "RPBE": [13.0, 13.0, 13.0], "range": [0.6, 0.5, 0.4], "range_without_RPBE": [0.2, 0.2, 0.1]}}, "backward": {"rev-vdW-DF2_zero_point_change_to_the_top_eV": 0.04, "rev-vdW-DF2_prefactor_over_the_top_at_300_°C_per_s": "2.7e+12", "log10_rate_constant_per_s": {"rev-vdW-DF2": [3.9, 5.3, 6.4], "r²SCAN+rVV10": [2.6, 4.3, 5.5], "optB88-vdW": [4.3, 5.7, 6.7], "RPBE": [4.7, 6.1, 7.0], "range": [2.1, 1.8, 1.5], "range_without_RPBE": [1.7, 1.4, 1.2]}}}, "in_rev-vdW-DF2": {"apart": {"W(CH3)5*": "W to 4 W; C to 1 W (×2); H to 1 W (×3); C to 2 W (×2)", "W(CH3)4*": "W to 4 W; C to 2 W; H to 1 W (×3); C to 1 W (×2)", "CH3*": "C to 3 W"}, "along_the_path": {"top": {"eV_against_the_top_on_the_structures_mesh": 0.0, "parting_W1–C14_Å": 2.77, "bonded": "W to 4 W; C to 1 W (×3); H to 1 W (×4); C to 2 W"}, "after": {"eV_against_the_top_on_the_structures_mesh": -0.22, "parting_W1–C14_Å": 3.42, "bonded": "W to 4 W; C to 1 W (×3); H to 1 W (×4); C to 3 W"}}, "at_the_top": {"bonds_to_the_slab_Å": {"W1–W(s)": [2.59, 2.69, 2.91, 2.94], "C2–W(s)": [2.39], "H3–W(s)": [2.0], "C6–W(s)": [2.39], "H8–W(s)": [2.0], "C14–W(s)": [2.3, 2.41], "H16–W(s)": [2.07], "C18–W(s)": [2.44], "H19–W(s)": [2.08]}, "own_bonds_Å": {"W1–C2": 2.27, "C2–H3": 1.18, "W1–C6": 2.25, "C6–H8": 1.18, "W1–C10": 2.25, "C14–H16": 1.16, "W1–C18": 2.16, "C18–H19": 1.15}, "bader_charge_e": -1.17, "bader_charges_e": {"W1": 1.23, "C2": -0.48, "C6": -0.49, "C10": -0.35, "C14": -0.52, "C18": -0.47}, "work_function_eV": {"clean": 5.02, "with_it": 4.58}, "d_band_centre_of_the_bonded_atoms_when_clean_eV": 0.0, "largest_move_of_a_slab_atom_Å": 0.21, "wavenumbers_cm-1": "74i 81 89 127 140 148 158 186 202 242 244 264 310 324 331 339 344 393 429 436 458 461 482 608 629 639 662 675 686 705 723 736 739 1176 1199 1220 1225 1235 1268 1313 1320 1369 1382 1392 1410 1415 1443 1452 2166 2171 2351 2400 2583 2700 2910 2932 2937 2940 2973 2991 2995 2999 3002", "structure_Å": "W1 0.00 0.00 2.11; C2 -1.75 1.37 2.57; H3 -2.59 1.86 1.92; H4 -1.33 2.27 3.04; H5 -2.38 0.84 3.30; C6 1.77 -1.32 2.54; H7 2.56 -0.76 3.06; H8 2.42 -2.05 1.88; H9 1.36 -2.07 3.25; C10 0.22 0.34 4.32; H11 1.12 -0.10 4.77; H12 -0.65 -0.11 4.83; H13 0.20 1.41 4.58; C14 2.10 1.78 1.84; H15 2.16 2.86 2.17; H16 3.15 1.36 2.05; H17 1.61 1.33 2.76; C18 -1.34 -1.64 2.53; H19 -1.89 -2.35 1.81; H20 -2.18 -1.23 3.12; H21 -0.76 -2.35 3.15; W(s) -1.89 1.16 0.19; W(s) -1.09 -1.45 0.11; W(s) 0.82 1.25 0.00; W(s) 1.64 -1.40 0.16; W(s) 3.55 1.15 0.02"}}, "notes": ["Another path has a saddle in rev-vdW-DF2, at +0.26 eV from this top."], "run_times": ["a search for a fragment's poses with the learned potential PET-MAD (85 atoms): 532 s on 16 vCPUs (AMD EPYC).", "a search for a step's saddles with the learned potential PET-MAD (85 atoms): 633 s on 16 vCPUs (AMD EPYC).", "rev-vdW-DF2 search for a saddle and its ends in our DFT code, with the learned potential PET-MAD choosing the steps (85 atoms): 3,860 s on 16 vCPUs (Intel Xeon).", "rev-vdW-DF2 relaxation of a slab in our DFT code (64 atoms): 78 s on 16 vCPUs (Intel Xeon).", "rev-vdW-DF2 single point on a slab in our DFT code, with a search for lower electronic states, 3 runs (64 to 85 atoms): 122 to 342 s each on 16 vCPUs (AMD EPYC, Intel Xeon).", "r²SCAN+rVV10 single point on a slab in our DFT code, with a search for lower electronic states, 2 runs (64 to 85 atoms): 151 to 612 s each on 16 vCPUs (AMD EPYC, Intel Xeon).", "optB88-vdW single point on a slab in our DFT code, with a search for lower electronic states, 2 runs (64 to 85 atoms): 45 to 76 s each on 16 vCPUs (AMD EPYC, Intel Xeon).", "RPBE single point on a slab in our DFT code, with a search for lower electronic states, 2 runs (64 to 85 atoms): 29 to 87 s each on 16 vCPUs (AMD EPYC, Intel Xeon).", "searches for saddles and their ends with a learned potential, and not DFT (85 atoms): 30 s on one shared H100.", "rev-vdW-DF2 force constants of an adsorbate by finite differences in our DFT code, 4 runs (85 atoms): 904 to 4,476 s each on 16 vCPUs (AMD EPYC, Intel Xeon)."]}